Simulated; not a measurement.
{"formula": "Cs", "space_group": "Im-3m", "property": "the elastic constants, and the bulk, shear and Young's moduli, in HSE06+D3", "method": {"name": "small strains in HSE06, starting from the crystal as relaxed in HSE06+D3", "program": "dft", "run_in": "HSE06+D3", "as_run": ["The DFT code strained the relaxed crystal in HSE06+D3. Its stresses are corrected for a coarse k-mesh by runs of r²SCAN+rVV10. r²SCAN has next to no gap there, so that correction is rough."], "in_general": "The crystal is relaxed in HSE06, with D3 dispersion if its ground state is in HSE06+D3 or has layers, chains or molecules, and strained slightly along each independent direction, in its magnetic order. Each cell's atoms are relaxed on a coarse k-mesh, and r²SCAN's change of stress on a fine one corrects for that, except in magnetic, correlated or nearly gapless insulators. The moduli are Hill's means at 0 K. The DFT code relaxes the crystal and each strained cell's atoms, and gives the stresses. Our own scripts combine them and fit the constants.", "caveats": ["Those differ slightly, which adds to the error of any difference between the runs, and can by itself fail a check."]}, "caution": "Some of these results are doubtful; see the notes after them.", "values": {"bulk_modulus_in_HSE06+D3_in_GPa": 2, "shear_modulus_in_HSE06+D3_in_GPa": 1, "Young's_modulus_in_HSE06+D3_in_GPa": 2}, "structure": {"cell": {"a": 6.038}, "sites": [["Cs", "2a", 0, 0, 0]], "relaxed_in": "HSE06+D3", "starting_structure": "a measured one from the Crystallography Open Database"}, "notes_on_the_results": {"notes": ["The DFT code strained the relaxed crystal in HSE06+D3. Its stresses are corrected for a coarse k-mesh by runs of r²SCAN+rVV10. r²SCAN has next to no gap there, so that correction is rough.", "Elastic constants in GPa (atoms relaxed under strains of about 2%): C₁₁ = 2.7, C₁₂ = 2.1, C₄₄ = 1.7.", "A polycrystal, by Hill's mean: bulk modulus 2.3 GPa, shear modulus 0.9 GPa, Young's modulus 2.3 GPa, Poisson's ratio 0.33. The crystal is so anisotropic that the mean is only a rough guide, since Reuss's and Voigt's bounds put the shear modulus between 0.6 and 1.1 GPa.", "With 729 k-points on the coarse mesh in place of 512, the bulk and shear moduli are 2.3 and 0.9 GPa, and single strains' stiffnesses move by up to 4%.", "Held at the hybrid's lattice and not its own, and with its atoms relaxed, r²SCAN+rVV10 gives a bulk modulus of 2.4 GPa and a shear modulus of 0.8 GPa."], "on_the_method": {"caveats": ["With 729 k-points on the coarse mesh in place of 512, the bulk and shear moduli are 2.3 and 0.9 GPa, and single strains' stiffnesses move by up to 4%."]}}, "run_times": {"this_calculation": ["r²SCAN+rVV10 relaxation in a fixed cell for the elastic constants (1 atom, 16×16×16 k-mesh, 1 step): 6 s on 4 vCPUs (AMD EPYC).", "r²SCAN+rVV10 relaxation in a fixed cell for the elastic constants, 2 runs (1 atom, 16×16×16 k-mesh, 1 step): 6 to 11 s each on 16 vCPUs.", "HSE06+D3 relaxation in a fixed cell for the elastic constants, 2 runs (1 atom, 8×8×8 k-mesh, 1 step): 32 to 36 s each on 16 vCPUs (AMD EPYC).", "r²SCAN+rVV10 single point for the elastic constants, 4 runs (1 atom): from 5 s (8×8×8 k-mesh) to 6 s (9×9×9 k-mesh) on 4 vCPUs (AMD EPYC), summing to 22 s.", "r²SCAN+rVV10 single point for the elastic constants, 2 runs (1 atom, 16×16×16 k-mesh): 8 s each on 4 vCPUs (AMD EPYC).", "HSE06+D3 single point for the elastic constants, 2 runs (1 atom, 9×9×9 k-mesh): 67 to 83 s each on 16 vCPUs.", "Together these used 66 vCPU-minutes."]}}